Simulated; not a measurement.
{"formula": "La2AgSn", "space_group": "P4/mmm", "property": "relaxed structure and formation energy", "method": {"name": "r²SCAN", "program": "dft", "known_error": "On alloys and other crystals with few anions or none in our tests, it missed measured formation enthalpies by 0.05 eV per atom and volumes by 1.5% on average. Its competing phases and elements may have used any of our builds. Put on one zero, their energies agreed within 0.13 meV per atom in nine of ten, but about one magnetic run in fifty ended in another state."}, "notes": ["A learned potential took the relaxation's first steps, and DFT finished it. No distortion of lower symmetry was looked for, except any that an order of spins or orbitals brings, so the crystal may be unstable against one.", "The values with spin–orbit coupling rest on a further run, with no atom moved and the spins started along c. All the others leave it out.", "The hull is built from a list of measured and predicted phases of these elements, in the same method. Most of those were relaxed by a learned potential and then loosely by DFT, which in a few left the potential's cell as it was.", "In our tests the cohesive energies of 22 transition metals missed by 0.4 eV per atom on average, and a compound carries its elements' errors in proportion.", "The states at the Fermi level are averaged over about 0.1 eV.", "The formation energy is relative to double hcp La, fcc Ag and grey Sn.", "r²SCAN puts grey tin, the reference for Sn, about 0.1 eV per atom too far below white tin, the metal (against the real difference in Mehl et al., arXiv:2010.07168). So a metal's formation energy can be about 0.1 eV too high for each Sn atom, as our fit to measured intermetallics also finds, with a wide scatter. That changes its energy above the hull only where elemental Sn is a competing phase."], "caution": "Some of these results are doubtful; see the notes after them.", "values": {"formation_energy_eV_per_atom": -0.571, "energy_above_hull_meV_per_atom": 91, "cohesive_energy_eV_per_atom": 4.07, "band_gap_eV": 0.0, "states_at_fermi_level_per_eV_per_atom": 0.7, "unenhanced_sommerfeld_coefficient_mJ_per_K2_per_mol_of_atoms": 1.64, "density_g_per_cm3": 7.06, "volume_Å3_per_atom": 29.65, "magnetic_order": "ferromagnetic", "kind_of_order_is_decided_in_this_method": false, "net_moment_μB_per_formula_unit": 0.46, "formation_energy_with_spin_orbit_eV_per_atom": -0.574, "band_gap_with_spin_orbit_eV": 0.0, "states_at_fermi_level_with_spin_orbit_per_eV_per_atom": 0.7, "dimensions_of_bonding": 3, "is_polar": false, "nearest_neighbours_Å": {"La–Ag": 3.38, "La–Sn": 3.38}, "neighbours": {"La": "4 Ag at 3.38 Å, 4 Sn at 3.38 Å and 4 La at 3.80 Å", "Ag": "8 La at 3.38 Å", "Sn": "8 La at 3.38 Å"}, "shortest_distances_of_other_pairs_Å": {"Ag–Sn": 3.8}, "lowest_mixture_of_other_formulas": [{"formula": "La4Sn3", "space_group": "I-43d", "share_of_atoms": 0.583, "formation_energy_eV_per_atom": -0.931, "structure_is_by_analogy": true}, {"formula": "LaAg2", "space_group": "Imma", "share_of_atoms": 0.25, "formation_energy_eV_per_atom": -0.3, "structure_is_from": "the Materials Project"}, {"formula": "LaAg", "space_group": "Pnma", "share_of_atoms": 0.167, "formation_energy_eV_per_atom": -0.268, "structure_is_by_analogy": true}], "energy_above_that_mixture_meV_per_atom": 91}, "structure": {"cell": {"a": 5.369, "c": 4.114}, "sites": [["La", "2e", 0, 0.5, 0.5], ["Ag", "1a", 0, 0, 0], ["Sn", "1c", 0.5, 0.5, 0]], "relaxed_in": "r²SCAN", "before_relaxation": {"source": "a calculated one from the Open Quantum Materials Database", "space_group": "P4/mmm", "cell": {"a": 5.435, "c": 3.989}, "sites": [["La", "2e", 0, 0.5, 0.5], ["Ag", "1a", 0, 0, 0], ["Sn", "1c", 0.5, 0.5, 0]]}}, "notes_on_the_results": {"notes": ["Another structure of this formula, one from the Materials Project in space group Fm-3m, lies 35 meV per atom below the crystal. That structure has a formation energy of −0.606 eV per atom and 29.8 Å³ per atom, and is listed with 4 atoms in its primitive cell. On its own mesh of k-points, that structure's gap is zero in r²SCAN.", "The magnetic order is undecided, since a rougher run with opposed spins, which are slight within the atomic spheres, ended near or below parallel spins and wasn't followed up. DFT often gives a metal weak moments that the real one lacks, so this one's may not be real."]}, "run_times": {"relaxation_and_ground_state": ["The learned potential PET-MAD, first guess at the structure, which DFT may not use (4 atoms): 7 s on 4 vCPUs (AMD EPYC).", "r²SCAN single point, 11 runs: from 6 s (4 atoms, 72 k-points, spin-polarised) to 50 s (8 atoms, 160 k-points, spin-polarised, light settings) on 4 vCPUs (Intel Xeon), summing to 3.9 min.", "r²SCAN relaxation (4 atoms, 300 k-points, spin-polarised, 4 steps): 14 s on 4 vCPUs (Intel Xeon).", "r²SCAN relaxation, 2 runs (4 atoms, 1,782 k-points): 8 s (4 steps) and 31 s (spin-polarised, 5 steps) on 16 vCPUs.", "r²SCAN single point with band energies (4 atoms, 1,782 k-points, bands at 181 k-points, spin-polarised): 22 s on 16 vCPUs (Intel Xeon).", "r²SCAN single point with density of states (4 atoms, 1,372 k-points, spin-polarised): 20 s on 16 vCPUs (Intel Xeon).", "r²SCAN+SOC single point with density of states (4 atoms, 1,372 k-points): 38 s on 16 vCPUs (Intel Xeon).", "Together these used 49 vCPU-minutes."]}}